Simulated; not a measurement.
{"property": "formation energy and charge levels of a defect in a 2D semiconductor or insulator", "host": "monolayer ZrS₂ (1T)", "formula": "ZrS2", "defect": "Zr on a site of S beside a vacancy on a site of S in the same plane of atoms", "symbol": "Zr_S–v_S", "series": ["Atoms on a site of S, beside a vacancy on a site of S in the same plane of atoms, in monolayer ZrS₂, with what is put in changing", "Monolayers with Zr on the site of an anion beside a vacancy on the site of an anion in the same plane of atoms, with the host changing"], "method": "Plane-wave PAW DFT in our DFT code, on a free-standing monolayer that repeats only in its plane, with no symmetry and no vibrations. r²SCAN+rVV10 made 91 rough relaxations in a cell of 36 sites at one k-point, from different sites, remade bonds, random moves and net spins, and from the lowest neutral shapes among 120 relaxations in a learned potential. The search had no starts from the learned potential PET-MAD. In 3,051 other cases its starts gave a neutral form over 0.1 eV (4% of a typical gap) below the other first starts' in 1.0%, and such a form of another defect in 2.4%. That test covered only neutral states. r²SCAN+rVV10 relaxed the lowest few at each charge in the main cell of 108 sites at Γ, and HSE06, which has no dispersion here, relaxed the lowest few of those, and each charge's shape at the next. r²SCAN+rVV10 also tried HSE06's lowest. rev-vdW-DF2 relaxed only r²SCAN+rVV10's lowest, or failing that HSE06's. Each of these three functionals has its own lattice, which is held. Forces were brought under 0.025 eV/Å. The charges from −2 to +2 were tried. The screened hybrid is a single point on HSE06's structure. It is r²SCAN with a share of exact exchange that follows the sheet's calculated screening, from 9% at short range to 100% at long range. Spin–orbit coupling is only in the values that name it, which are single points with any moment along the normal. Each listed charge's lowest state in the main cell was tested by our DFT code's search for lower electronic states. A charged cell is corrected to a lone defect by our own form of the dielectric-slab correction (after Komsa and others, Phys. Rev. X 4, 031044), with r²SCAN+rVV10's static polarisabilities and the far atoms' potentials.", "lab_check_and_known_error": "This kind missed its lab check for levels, sites and ionisation energies, and passed it for the type of doping. The levels were measured by tunnelling in Mo and W dichalcogenides on substrates, while these sheets are free, and are themselves uncertain by 0.1 to 0.35 eV. With spin–orbit shifts added, HSE06's one-electron levels missed 21 measured depths by 0.30 eV on average (14% of the gap, against a mark of 10%), mostly by being shallower, and ordered 87% of clearly different pairs rightly. Its charge transition levels missed 12 by 0.29 eV (15%), the screened hybrid's by 0.27 (14%), and both ordered only 55% rightly. HSE06 had the measured type of doping in 24 of 26 cases, and the site, shape or spin in 10 of 14, some of them measured on thicker crystals, and two hosts' ionisation energies missed by 3% on average. Before doubtful measurements were set aside those were 25 of 29, 10 of 15 and, for three hosts, 6%. No formation energy was checked against a measurement. In r²SCAN+rVV10, and mostly in Mo and W dichalcogenides, a cell about twice as large moved formation energies and levels by 0.02 eV on average (under 1% of the mean energy or gap), though a shallow carrier's can move by 0.2. In that functional VASP repeated 49 formation energies to 0.02 eV on average (0.7% of their mean size), and 99 levels to under 0.01 eV (0.3% of the gap). In 59 cases from across this kind, a search with three times the starts found an HSE06 state that was over 0.1 eV lower (4% of a typical gap) at 10 of 195 charges, by up to 0.85 eV, though at none in a Mo or W dichalcogenide.", "definitions": "A defect counts as named while its guests stay near their sites and no other atom leaves its own by most of a bond. Other defects of the same atoms, such as swaps, weren't searched in full. Charge transition levels are thermodynamic, between the lowest shapes and spins found at each charge, and include the weakly screened energy of charging a sheet in vacuum. Of the band gaps, only the screened hybrid's and G₀W₀'s have that energy too, so a level just beyond another method's edge (a negative depth) can be inside a free sheet's gap. The screened hybrid's depths can be a few tenths of an eV too large, as its gap is mostly wider than G₀W₀'s and lacks spin–orbit coupling. A substrate or a dielectric would narrow the gap, and make donors and acceptors shallower. A carrier spreads over the cell if its mean weight on the outer half of the atoms is over 60% of that on all. A charge that is only such a carrier isn't counted, and a method that doesn't hold a charge has no value for its levels. A defect that is positive at mid-gap acts as a donor, and one that is negative as an acceptor, while a neutral one may still be a deep trap. There two charges are given where a level lies within 0.1 eV, and a neutral defect's spread carrier counts as given up. The screening length is 2π times the in-plane polarisability. One-electron levels are Kohn–Sham eigenvalues above that method's valence band, aligned by the far atoms with no charge correction. They're among the ten bands on either side of the last filled one, less those that spread over the cell. Without spin or spin–orbit coupling each holds two electrons. HSE06's solid reservoirs have r²SCAN+rVV10's cells, which are scaled to its own minimum unless they hold layers, chains or molecules. In a limit that is rich in one of the host's elements, the monolayer sets the other's, and no further compound is considered. A method in which the monolayer is unstable against its elements has no such limits. Heights count from the bent sheet, and nearest atoms are in Å from the defect's middle, with z along the normal. Moments are Hirshfeld's. A small v is a vacancy.", "notes": ["Zr_S–v_S(+2) bends or strains the whole cell, so its energy depends on the cell's size.", "Zr_S–v_S(+1) bends or strains the whole cell, so its energy depends on the cell's size.", "At the charge +2 the atoms ended as another defect than HSE06's, or didn't settle, in r²SCAN+rVV10, rev-vdW-DF2 and r²SCAN+rVV10 with spin–orbit coupling, so those values are left out.", "At the charge +1 the atoms ended as another defect than HSE06's, or didn't settle, in rev-vdW-DF2, so those values are left out.", "At the charge 0 the atoms ended as another defect than HSE06's, or didn't settle, in rev-vdW-DF2, so those values are left out.", "At the charge -1, r²SCAN+rVV10 didn't hold a further electron at the defect.", "At the charge -2, r²SCAN+rVV10 didn't hold a further electron at the defect.", "The charge +3 wasn't tried, and may be stable too."], "host_values": {"lattice_constants_Å": {"HSE06": [3.678], "r²SCAN+rVV10": [3.678], "rev-vdW-DF2": [3.664]}, "bonds_in_HSE06_Å": {"Zr–S": [2.56]}, "band_gap_eV": {"HSE06": 2.05, "screened hybrid": 2.86, "r²SCAN+rVV10": 1.54, "rev-vdW-DF2": 1.14, "r²SCAN+rVV10 with spin–orbit coupling": 1.49, "G₀W₀ from r²SCAN, on HSE06's structure": 2.77}, "valence_band_from_the_vacuum_eV": {"HSE06": -7.11, "screened hybrid": -7.51, "r²SCAN+rVV10": -6.8, "rev-vdW-DF2": -6.59, "r²SCAN+rVV10 with spin–orbit coupling": -6.76}, "static_screening_length_in_r²SCAN+rVV10_Å": 122.3, "carriers_trapped_by_the_perfect_sheet": {"about": "In the same cells and methods, the sheet with no defect was searched for a pair of holes or of electrons that traps itself, from joined atoms and broken bonds, and in HSE06 for a single carrier, from a few distortions. A positive depth means that they are lower trapped than in the band, and a negative one that the state is metastable. No barrier to trapping was calculated, and none of this was checked against a measurement.", "states": [{"carriers": "two holes", "structure_in_HSE06": "Of the host's atoms, these have drawn together: S–S from 3.68 to 2.08 Å. Of the host's atoms, these have drawn apart: S–Zr from 2.56 to 3.67 Å (×2). The sheet bends by 0.3 Å across the cell.", "transition": "(+2/0)", "above_the_valence_band_eV": {"HSE06": -0.04, "screened hybrid": 0.24, "r²SCAN+rVV10": -0.44}}]}, "formation_energy_eV_per_formula_unit": {"HSE06": -5.29, "r²SCAN+rVV10": -5.19, "rev-vdW-DF2": -4.7}}, "formation_energy_when_neutral_eV": {"caution": "Some of these results are doubtful; see the notes after them.", "from hcp Zr and α-S": {"HSE06": 7.23, "r²SCAN+rVV10": 7.28}, "Zr-rich": {"HSE06": 1.94, "r²SCAN+rVV10": 2.09}, "S-rich": {"HSE06": 12.53, "r²SCAN+rVV10": 12.47}, "notes_on_the_results": {"caution": ["The defect overlaps its images, so this value depends on the cell's size. In r²SCAN+rVV10 it moves by +0.17 eV from Γ to the zone's boundary."]}}, "energy_to_part_it_into_its_two_neutral_defects_eV": {"HSE06": 0.44, "r²SCAN+rVV10": 0.28}, "charge_with_the_Fermi_level_at_mid_gap": {"HSE06": "+2", "screened hybrid": "+2"}, "charges_stable_within_the_gap": {"HSE06": [2, 1, 0], "screened hybrid": [2, 1, 0]}, "charge_transition_levels": [{"transition": "(+2/+1)", "caution": "Some of these results are doubtful; see the notes after them.", "from_the_vacuum_eV": {"HSE06": -5.72, "screened hybrid": -5.73}, "above_the_valence_band_eV": {"HSE06": 1.39, "screened hybrid": 1.78}, "below_the_conduction_band_eV": {"HSE06": 0.67, "screened hybrid": 1.08}, "notes_on_the_results": {"caution": ["At the charge +2 the same atoms were 0.3 eV lower as another defect, in r²SCAN+rVV10, which isn't counted. At the charge +1 the same atoms were 0.3 eV lower as another defect, in r²SCAN+rVV10's rough search, though against the neutral state the counted one then gained most of that in the main cell."]}}, {"transition": "(+1/0)", "caution": "Some of these results are doubtful; see the notes after them.", "from_the_vacuum_eV": {"HSE06": -5.38, "screened hybrid": -5.39, "r²SCAN+rVV10": -5.48, "r²SCAN+rVV10 with spin–orbit coupling": -5.47}, "above_the_valence_band_eV": {"HSE06": 1.73, "screened hybrid": 2.11, "r²SCAN+rVV10": 1.32, "r²SCAN+rVV10 with spin–orbit coupling": 1.28}, "below_the_conduction_band_eV": {"HSE06": 0.33, "screened hybrid": 0.75, "r²SCAN+rVV10": 0.21, "r²SCAN+rVV10 with spin–orbit coupling": 0.21}, "notes_on_the_results": {"caution": ["At the charge +1 the same atoms were 0.3 eV lower as another defect, in r²SCAN+rVV10's rough search, though against the neutral state the counted one then gained most of that in the main cell."]}}], "agreement_of_the_methods": "HSE06 and r²SCAN+rVV10 agree on the sign of the formation energy from the elements, and span 0.05 eV, or 1% of the largest. HSE06 and screened hybrid agree on its charge at mid-gap. From the vacuum, the 2 functionals' (+2/+1) levels span 0.01 eV, or 0% of HSE06's gap. From the vacuum, the 3 functionals' (+1/0) levels span 0.10 eV, or 5% of HSE06's gap.", "states": [{"charge": 2, "method": "HSE06", "net_spin_μB": 2, "structure": "One S lies 0.01 Å beyond the sheet's outer plane of atoms, in line with a site of S on the sheet's far side along the normal, with 4 Zr at 2.60, 2.64 and 2.71 (×2) Å. One Zr lies 0.55 Å outwards and 1.10 Å sideways from a site of S, with 3 S at 2.50, 2.57 and 2.60 Å and 4 Zr at 2.89, 3.07, 3.64 and 3.78 Å. A site of S is empty, and around it Zr–Zr is 3.63, 3.99 and 4.16 Å, against 3.68 Å in the perfect sheet. A site of S is empty, and around it Zr–Zr is 3.70, 3.99 and 4.22 Å, against 3.68 Å in the perfect sheet. The sheet bends by 0.6 Å across the cell.", "largest_moments_μB": ["Zr 0.39", "Zr 0.24", "Zr 0.22", "Zr 0.17", "Zr 0.09", "Zr 0.09", "Zr 0.08"], "Bader_charges_e": ["S -1.31", "Zr +1.19"], "one_electron_levels_in_the_gap_eV": {"HSE06": ["0.44: up, filled, 73% on Zr, 26% on S", "1.05: up, filled, 73% on Zr, 27% on S", "1.42: up, filled, 64% on Zr, 36% on S", "1.58: up, filled, 61% on Zr, 39% on S", "0.66: down, filled, 75% on Zr, 25% on S", "1.25: down, filled, 72% on Zr, 28% on S"]}, "charge_correction_eV": 2.0, "nearest_atoms": ["S -0.09 0.35 0.90", "Zr 0.76 -2.05 1.42", "S 3.12 -1.43 0.92", "S 1.43 -4.50 1.02", "Zr -0.21 2.54 -0.57", "Zr -1.95 -0.64 -0.79", "Zr 1.49 -0.71 -1.03", "Zr -0.18 -3.74 -0.96", "Zr -4.19 2.84 -0.45", "Zr 3.77 2.81 -0.60", "S -0.28 0.68 -2.29", "S -0.21 4.43 1.17", "S -3.56 -1.46 0.97", "S -1.86 -4.53 0.96", "S 3.48 4.59 1.19", "S -3.90 4.63 1.29", "S 5.14 1.64 1.12", "S -5.60 1.64 1.23", "Zr 3.43 -3.68 -0.44", "S -2.11 3.70 -1.61", "S 1.63 3.70 -1.67", "S -3.89 0.66 -1.71", "S 3.50 0.66 -1.88", "S 1.76 -2.83 -2.30"], "next_states_found": [{"higher_by_eV": {"HSE06": 0.22}, "net_spin_μB": 0, "structure": "One Zr lies 0.59 Å outwards and 1.38 Å sideways from a site of S, with 2 S at 2.44 and 2.46 Å and 4 Zr at 2.98 (×2), 3.50 and 4.11 Å. A site of S is empty, and around it Zr–Zr is 4.21, 4.33 and 4.36 Å, against 3.68 Å in the perfect sheet. The two sites are 3.68 Å apart, in one plane of atoms. The sheet bends by 0.5 Å across the cell."}, {"higher_by_eV": {"HSE06": 0.27}, "net_spin_μB": 0, "structure": "One Zr lies 0.05 Å outwards and 1.29 Å sideways from a site of S, with 3 S at 2.47, 2.52 and 2.64 Å and 4 Zr at 2.98 (×2), 3.22 and 3.73 Å. A site of S is empty, and around it Zr–Zr is 4.20, 4.34 and 4.36 Å, against 3.68 Å in the perfect sheet. The two sites are 3.67 Å apart, in one plane of atoms. The sheet bends by 0.6 Å across the cell."}]}, {"charge": 1, "method": "HSE06", "net_spin_μB": 1, "structure": "One S lies 0.04 Å beyond the sheet's outer plane of atoms, in line with a site of S on the sheet's far side along the normal, with 4 Zr at 2.63 (×2), 2.69 and 2.71 Å. One Zr lies 0.59 Å outwards and 1.21 Å sideways from a site of S, with 3 S at 2.47, 2.54 and 2.64 Å and 4 Zr at 2.87, 3.08, 3.45 and 3.85 Å. A site of S is empty, and around it Zr–Zr is 3.61, 4.00 and 4.16 Å, against 3.68 Å in the perfect sheet. A site of S is empty, and around it Zr–Zr is 3.68, 3.99 and 4.20 Å, against 3.68 Å in the perfect sheet. The sheet bends by 0.5 Å across the cell.", "largest_moments_μB": ["Zr 0.23", "Zr 0.18", "Zr 0.09", "Zr 0.09", "Zr 0.09", "Zr 0.06"], "Bader_charges_e": ["S -1.32", "Zr +1.15"], "one_electron_levels_in_the_gap_eV": {"HSE06": ["0.52: up, filled, 74% on Zr, 26% on S", "1.11: up, filled, 74% on Zr, 26% on S", "1.45: up, filled, 65% on Zr, 35% on S", "1.54: up, filled, 62% on Zr, 38% on S", "0.69: down, filled, 75% on Zr, 25% on S", "1.23: down, filled, 73% on Zr, 27% on S", "1.57: down, filled, 63% on Zr, 37% on S"], "r²SCAN+rVV10 with spin–orbit coupling": ["0.39: filled", "0.54: filled", "0.92: filled", "1.03: filled", "1.18: filled", "1.35: filled", "1.39: filled"]}, "charge_correction_eV": 0.57, "nearest_atoms": ["S -0.11 0.35 0.99", "Zr 0.86 -2.05 1.52", "S 3.16 -1.37 0.97", "S 1.36 -4.51 1.12", "Zr -0.23 2.52 -0.50", "Zr -1.96 -0.65 -0.68", "Zr 1.46 -0.72 -0.94", "Zr -4.21 2.83 -0.38", "Zr -0.19 -3.72 -0.85", "Zr 3.75 2.79 -0.61", "S -0.33 0.67 -2.22", "S -0.21 4.45 1.22", "S -3.61 -1.48 1.04", "Zr 3.33 -3.62 -0.31", "S -1.93 -4.57 1.01", "S 3.48 4.59 1.18", "S -3.93 4.64 1.35", "S -5.65 1.64 1.28", "S 5.14 1.65 1.09", "S -2.13 3.69 -1.54", "S -3.89 0.65 -1.63", "S 1.59 3.69 -1.64", "S 3.46 0.65 -1.88", "S 1.73 -2.82 -2.24"], "next_states_found": [{"higher_by_eV": {"HSE06": 0.13}, "net_spin_μB": 1, "structure": "One Zr lies 0.61 Å beyond the sheet's outer plane of atoms, bridging two atoms, with 2 S at 2.45 Å and 4 Zr at 2.98, 3.01, 3.34 and 4.14 Å. A site of S is empty, and around it Zr–Zr is 3.37, 3.77 and 3.86 Å, against 3.68 Å in the perfect sheet. A site of S is empty, and around it Zr–Zr is 4.22 and 4.33 (×2) Å, against 3.68 Å in the perfect sheet. The two sites are 3.68 Å apart, in one plane of atoms. Of the host's atoms, these have drawn together: Zr–Zr from 3.68 to 3.32 Å. The sheet bends by 0.5 Å across the cell."}, {"higher_by_eV": {"HSE06": 0.38}, "net_spin_μB": 3, "structure": "One Zr lies 0.57 Å outwards and 1.30 Å sideways from a site of S, with 2 S at 2.49 and 2.52 Å and 4 Zr at 2.96, 2.98, 3.44 and 3.77 Å. A site of S is empty, and around it Zr–Zr is 4.20, 4.30 and 4.38 Å, against 3.68 Å in the perfect sheet. The two sites are 3.67 Å apart, in one plane of atoms. Of the host's atoms, these have drawn together: Zr–Zr from 3.68 to 3.31 Å. The sheet bends by 0.5 Å across the cell."}]}, {"charge": 0, "method": "HSE06", "net_spin_μB": 0, "structure": "One S lies 0.06 Å beyond the sheet's outer plane of atoms, in line with a site of S on the sheet's far side along the normal, with 4 Zr at 2.58, 2.67, 2.71 and 2.74 Å. One Zr lies 0.57 Å outwards and 1.20 Å sideways from a site of S, with 3 S at 2.47, 2.54 and 2.67 Å and 4 Zr at 2.87, 2.98, 3.45 and 3.80 Å. A site of S is empty, and around it Zr–Zr is 3.58, 4.00 and 4.19 Å, against 3.68 Å in the perfect sheet. A site of S is empty, and around it Zr–Zr is 3.65, 3.98 and 4.20 Å, against 3.68 Å in the perfect sheet. The sheet bends by 0.5 Å across the cell.", "Bader_charges_e": ["S -1.32", "Zr +1.09"], "one_electron_levels_in_the_gap_eV": {"HSE06": ["0.74: up, filled, 76% on Zr, 24% on S", "1.24: up, filled, 73% on Zr, 27% on S", "1.61 (×2): up, filled, 66% on Zr, 34% on S", "0.74: down, filled, 76% on Zr, 24% on S", "1.24: down, filled, 73% on Zr, 27% on S", "1.61 (×2): down, filled, 66% on Zr, 34% on S"], "r²SCAN+rVV10 with spin–orbit coupling": ["0.56 (×2): filled", "1.02 (×2): filled", "1.33 (×2): filled", "1.38 (×2): filled"]}, "nearest_atoms": ["S -0.10 0.37 1.02", "Zr 0.83 -2.08 1.51", "S 3.13 -1.37 0.99", "S 1.40 -4.53 1.14", "Zr -0.22 2.47 -0.47", "Zr -1.93 -0.67 -0.69", "Zr 1.48 -0.73 -0.93", "Zr -0.14 -3.69 -0.80", "Zr -4.20 2.83 -0.40", "Zr 3.75 2.78 -0.59", "S -0.32 0.67 -2.22", "S -0.22 4.46 1.23", "S -3.59 -1.47 1.05", "Zr 3.33 -3.61 -0.30", "S -1.91 -4.57 1.05", "S 3.49 4.59 1.20", "S -3.94 4.64 1.33", "S 5.14 1.65 1.12", "S -5.65 1.65 1.27", "S -2.11 3.67 -1.53", "S 1.60 3.68 -1.60", "S -3.89 0.64 -1.63", "S 3.48 0.64 -1.86", "S 1.74 -2.84 -2.25"], "next_states_found": [{"higher_by_eV": {"HSE06": 0.05}, "net_spin_μB": 2, "structure": "One S lies 0.06 Å beyond the sheet's outer plane of atoms, in line with a site of S on the sheet's far side along the normal, with 4 Zr at 2.59, 2.65 (×2) and 2.71 Å. One Zr lies 0.56 Å outwards and 1.19 Å sideways from a site of S, with 3 S at 2.47, 2.55 and 2.59 Å and 4 Zr at 2.88, 3.05, 3.48 and 3.70 Å. A site of S is empty, and around it Zr–Zr is 3.59, 4.03 and 4.19 Å, against 3.68 Å in the perfect sheet. A site of S is empty, and around it Zr–Zr is 3.63, 3.93 and 4.12 Å, against 3.68 Å in the perfect sheet. The sheet bends by 0.5 Å across the cell."}, {"higher_by_eV": {"HSE06": 0.11}, "net_spin_μB": 0, "structure": "One Zr lies 0.64 Å beyond the sheet's outer plane of atoms, bridging two atoms, with 2 S at 2.44 Å and 4 Zr at 2.95, 2.98, 3.28 and 4.14 Å. A site of S is empty, and around it Zr–Zr is 3.32, 3.69 and 3.79 Å, against 3.68 Å in the perfect sheet. A site of S is empty, and around it Zr–Zr is 4.22 and 4.31 (×2) Å, against 3.68 Å in the perfect sheet. The two sites are 3.67 Å apart, in one plane of atoms. Of the host's atoms, these have drawn together: Zr–Zr from 3.68 to 3.32 Å. The sheet bends by 0.4 Å across the cell."}]}], "lowest_neutral_shapes_of_the_search": [{"method": "r²SCAN+rVV10, roughly, in the small cell", "above_the_lowest_eV": 0.0, "net_spin_μB": 2, "structure": "One S lies 0.13 Å beyond the sheet's outer plane of atoms, in a hollow, with 4 Zr at 2.64, 2.67 (×2) and 2.76 Å. One Zr lies 0.57 Å outwards and 1.18 Å sideways from a site of S, with 3 S at 2.51 and 2.63 (×2) Å and 4 Zr at 2.91, 2.98, 3.48 and 3.63 Å. A site of S is empty, and around it Zr–Zr is 3.65, 4.08 and 4.29 Å, against 3.68 Å in the perfect sheet. A site of S is empty, and around it Zr–Zr is 3.69, 3.93 and 4.24 Å, against 3.68 Å in the perfect sheet. The sheet bends by 0.2 Å across the cell."}, {"method": "r²SCAN+rVV10, roughly, in the small cell", "above_the_lowest_eV": 0.34, "net_spin_μB": 0, "structure": "One Zr lies 0.70 Å beyond the sheet's outer plane of atoms, bridging two atoms, with 2 S at 2.45 Å and 3 Zr at 2.98, 3.00 and 3.25 Å. A site of S is empty, and around it Zr–Zr is 3.33, 3.75 and 3.88 Å, against 3.68 Å in the perfect sheet. A site of S is empty, and around it Zr–Zr is 4.19, 4.32 and 4.34 Å, against 3.68 Å in the perfect sheet. The two sites are 3.67 Å apart, in one plane of atoms. Of the host's atoms, these have drawn together: Zr–Zr from 3.68 to 3.32 Å. The sheet bends by 0.1 Å across the cell."}, {"method": "r²SCAN+rVV10, roughly, in the small cell", "above_the_lowest_eV": 0.54, "net_spin_μB": 2, "structure": "One Zr lies 0.16 Å outwards and 1.36 Å sideways from a site of S, with 3 S at 2.48, 2.51 and 2.67 Å and 4 Zr at 2.95, 3.00, 3.19 and 3.74 Å. A site of S is empty, and around it Zr–Zr is 4.25, 4.34 and 4.36 Å, against 3.68 Å in the perfect sheet. The two sites are 3.68 Å apart, in one plane of atoms."}, {"method": "r²SCAN+rVV10, roughly, in the small cell", "above_the_lowest_eV": 0.68, "net_spin_μB": 2, "structure": "One Zr lies 0.59 Å outwards and 1.24 Å sideways from a site of S, with 3 S at 2.51, 2.53 and 2.73 Å and 4 Zr at 2.80, 3.20, 3.72 and 3.81 Å. A site of S is empty, and around it Zr–Zr is 4.30, 4.33 and 4.49 Å, against 3.68 Å in the perfect sheet. The two sites are 3.67 Å apart, in one plane of atoms. Of the host's atoms, these have drawn apart: S–Zr from 2.57 to 3.68 Å. The sheet bends by 0.2 Å across the cell."}], "run_times": ["r²SCAN+rVV10 single point in our DFT code (36 atoms): 11 s on 4 vCPUs (AMD EPYC).", "r²SCAN+rVV10 rough relaxations of the search, up to eight in turn, in our DFT code, 17 runs (35 atoms): 84 to 2,401 s each on 4 vCPUs (AMD EPYC 9755).", "relaxations with a learned potential, and not DFT (35 atoms): 10 s on one shared H100.", "r²SCAN+rVV10 single point in our DFT code, 5 runs (107 to 108 atoms): 29 to 197 s each on 16 vCPUs (AMD EPYC, AMD EPYC 9755).", "r²SCAN+rVV10 relaxation in our DFT code, 19 runs (107 atoms): 158 to 956 s each on 16 vCPUs (AMD EPYC 9755).", "HSE06 single point in our DFT code (108 atoms): 15 s on one H200.", "HSE06 relaxation in our DFT code, 18 runs (107 atoms): 13 to 39 s each on one H100.", "HSE06 search for a lower electronic state in our DFT code, 4 runs (107 atoms): 30 to 75 s each on one H100.", "r²SCAN+rVV10 search for a lower electronic state in our DFT code, 3 runs (107 atoms): 463 to 2,295 s each on 16 vCPUs (AMD EPYC 9755).", "screened hybrid single point in our DFT code (108 atoms): 24 s on one H100.", "screened hybrid single point with a search for a lower electronic state in our DFT code, 3 runs (107 atoms): 48 to 96 s each on one H100.", "rev-vdW-DF2 single point in our DFT code (108 atoms): 21 s on 16 vCPUs (AMD EPYC).", "rev-vdW-DF2 relaxation with a search for a lower electronic state in our DFT code, 3 runs (107 atoms): 192 to 491 s each on 16 vCPUs (AMD EPYC 9755).", "r²SCAN+rVV10 spin–orbit single point in our DFT code (108 atoms): 16 s on one H200.", "r²SCAN+rVV10 spin–orbit single point with a search for a lower electronic state in our DFT code, 3 runs (107 atoms): 17 to 35 s each on one H100."]}